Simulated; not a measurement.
{"material": "amorphous SiO₂/largely crystalline HfO₂ with an oxide layer of 75% Ti and 25% Ge", "family": "dipole layers between amorphous silica and largely crystalline hafnia", "design": {"dopant": "Ti", "codopant": "Ge", "share": 25}, "added_cations_1e14_per_cm2": {"Ge": 1.81, "Ti": 5.44}, "method": "Learned potentials made this structure. NEP89 quenched the two films, and PET-MAD relaxed them, and then, with every mass set to 25 u, melted the middle of the stack at 5000 K, held it at 3200 K for 4.5 ps, cooled it to 1400 K in 9 ps and then to 100 K, and relaxed it. r²SCAN at 500 eV (PAW, Γ point, dipole correction) then relaxed it for up to 12 steps, towards 0.12 eV/Å. Atoms tagged 0 stayed where the potentials put them, and those tagged 2 moved as one body. The undoped stacks' and crystalline oxides' values were calculated beforehand in the DFT code, with the same PAW files. A threshold shift is the vacuum step of a blank, which is the same stack with a layer of HfO₂, less this stack's.", "check_against_measurements": "This method missed its check: for six elements, differences between mean shifts were 0.32 V off, where 0.25 was allowed and predicting no change gives 0.44. That supports a large change's direction, and not its size. The other quantities are unchecked. No measured shift was compared for Ge. Measured with Ti alone, in other stacks: about +0.25 V for 1 nm of its oxide (Maeng et al., Applied Physics Letters 96, 082905, 2010).", "limits": "There is no silicon channel, gate metal or fixed charge, and the layer was put at the interface by hand. The potentials have no explicit long-range electrostatics. PET-MAD's energies favour large dipoles more than r²SCAN's do, so it probably exaggerates differences between layers. The slab's free faces can set its gap. The melt's height is fixed by an assumed volume for each oxide, which the added thickness mostly repeats.", "note": "This is one small glass. Its step scatters from glass to glass by 0.6 to 1.2 V, depending on the layer, so only the mean of many is a prediction. A state's shares are as the DFT code divides it among the atoms, and another division would give other shares.", "zero_of_the_shifts": "The blank only adds HfO₂ to HfO₂, which should shift nothing, yet its vacuum step lies 0.26 ± 0.05 V from that of the stack with no layer, for an unknown cause. So the zero of these shifts is unsure by about that much, and those from the blank were mostly more negative than the measured ones. This layer's mean shift is negative from the blank and positive from the stack with no layer, so the calculation doesn't show which way it moves a threshold.", "threshold_shift_of_all_cells_V": {"mean": -0.078, "standard_error": 0.054, "cells": 124, "mean_from_the_stack_with_no_layer": 0.187}, "r2SCAN": {"vacuum_step_hafnia_less_silica_eV": -1.637, "slab_gap_eV": 3.294, "highest_filled_state_shares": {"O": 0.94, "Si": 0.0, "Hf": 0.05, "Ti": 0.01, "Ge": 0.0}, "lowest_empty_state_shares": {"O": 0.21, "Si": 0.0, "Hf": 0.05, "Ti": 0.74, "Ge": 0.0}, "threshold_shift_V": -0.269, "largest_force_left_eV_per_angstrom": 0.116, "dopants": {"Ge": {"effective_coordination_number": 3.99, "oxygen_bond_angstrom": 1.732, "share_of_its_oxygens_on_Si": 0.57, "share_of_its_oxygens_on_Hf": 0.14}, "Ti": {"effective_coordination_number": 4.43, "oxygen_bond_angstrom": 1.868, "share_of_its_oxygens_on_Si": 0.25, "share_of_its_oxygens_on_Hf": 0.71}}, "Si_O_Si_bridges": 41, "oxygens_on_one_Si": 14, "O_O_bonds": 0}, "structure_from_the_learned_potentials": {"cell_angstrom": [10.5, 10.5, 29.0], "elements": "O O O O O Si O Si O O O O Si O Si O Si O Si O O O O Si O Si Si Si O Si O O O Si O Si Si O Si Si O O Si O O Si O Si O O O O O O O Si Si O O O O Si O O O O O O Si O O Si O Hf O O O O Hf Hf O O Hf O O Hf O O Hf O Hf O O O O O Hf O Hf O O O O O O O Hf O O O Hf Hf Hf O O Hf O Hf Hf O O O Hf Hf Hf O O O O O O Hf Hf Hf O O Hf O O O O O O Hf O O O O Ti O Ti Ti O O Ge Ti Ge O O O Ti O O O O O O Ti", "tags": "000101110101011001100000000101101110000000101101110011000101111110111101122221211211221121212222121122221221211221121212221111222112111211111212111111111111111111111111", "positions_angstrom": [[1.98, 3.914, 7.986], [7.871, 2.614, 8.104], [5.545, 5.747, 6.608], [4.862, 7.29, 10.028], [4.013, 0.08, 6.028], [10.316, 1.054, 11.227], [3.483, 5.134, 10.526], [1.082, 3.032, 12.994], [9.98, 6.447, 5.226], [7.091, 3.165, 13.134], [4.756, 4.007, 8.375], [4.274, 0.476, 11.918], [0.583, 4.335, 8.715], [6.183, 9.469, 10.531], [5.369, 9.629, 14.608], [0.914, 9.46, 8.965], [7.845, 2.907, 6.489], [10.387, 2.466, 12.042], [2.072, 10.418, 9.53], [8.814, 4.104, 5.968], [8.344, 1.584, 5.653], [6.611, 7.559, 8.285], [1.002, 4.284, 5.572], [5.262, 9.753, 6.644], [1.362, 9.98, 6.452], [8.335, 0.04, 6.176], [10.143, 5.045, 6.066], [6.907, 3.016, 11.514], [5.351, 8.254, 6.02], [8.191, 6.929, 13.143], [9.785, 10.412, 12.216], [2.798, 0.661, 8.279], [1.933, 6.949, 11.495], [5.833, 0.022, 11.726], [2.266, 1.93, 12.835], [9.176, 7.733, 5.864], [5.084, 4.227, 6.806], [10.095, 8.07, 7.161], [2.203, 3.553, 6.398], [0.196, 9.522, 7.517], [6.27, 3.27, 6.238], [4.989, 9.603, 8.231], [3.702, 1.966, 12.136], [9.394, 0.018, 7.431], [9.16, 1.07, 10.079], [4.43, 3.918, 9.98], [2.123, 1.965, 6.093], [1.996, 5.386, 11.187], [6.545, 1.442, 11.305], [5.792, 4.067, 10.884], [6.756, 10.362, 6.515], [8.835, 9.25, 5.247], [3.944, 10.386, 14.732], [4.328, 5.748, 13.142], [10.26, 2.956, 8.888], [2.582, 0.539, 6.68], [6.294, 7.138, 6.738], [3.042, 9.386, 10.285], [7.734, 7.048, 6.057], [4.333, 8.241, 12.399], [8.186, 3.388, 10.601], [5.828, 3.055, 14.205], [5.978, 4.539, 14.958], [1.661, 4.461, 12.469], [1.296, 0.885, 10.56], [10.331, 5.324, 7.669], [3.708, 2.597, 10.61], [0.854, 5.065, 10.095], [8.814, 2.492, 9.401], [4.584, 2.832, 13.199], [3.7, 4.014, 5.99], [5.646, 8.502, 9.289], [5.732, 10.134, 19.175], [1.975, 7.523, 22.246], [5.473, 0.84, 23.774], [0.225, 1.154, 21.948], [5.472, 3.647, 23.712], [8.704, 4.936, 19.33], [8.976, 2.273, 22.241], [10.411, 9.517, 16.512], [10.389, 2.747, 17.799], [1.973, 0.84, 23.769], [3.881, 3.664, 19.479], [0.556, 5.526, 18.459], [5.476, 8.9, 23.72], [5.476, 7.524, 22.251], [0.337, 7.93, 18.009], [8.268, 5.996, 16.592], [3.726, 10.189, 23.346], [2.019, 7.73, 20.024], [0.226, 10.191, 23.344], [8.69, 8.605, 17.087], [3.724, 1.155, 21.954], [8.975, 6.088, 23.771], [5.47, 6.087, 23.774], [7.229, 8.932, 21.769], [8.993, 1.177, 18.431], [0.224, 6.407, 21.952], [5.51, 1.28, 17.263], [5.336, 7.787, 20.196], [1.973, 6.087, 23.767], [3.724, 6.407, 21.951], [1.971, 3.647, 23.707], [7.224, 6.408, 21.959], [8.782, 3.366, 15.668], [3.718, 3.677, 21.757], [0.222, 4.936, 23.336], [2.152, 10.298, 19.96], [0.224, 8.927, 21.766], [9.426, 7.66, 12.375], [0.152, 3.869, 19.493], [3.721, 4.937, 23.338], [5.473, 2.273, 22.245], [9.046, 2.482, 20.077], [0.649, 3.092, 14.538], [7.226, 10.19, 23.35], [5.466, 2.522, 20.207], [1.973, 2.272, 22.238], [9.152, 6.722, 18.361], [1.978, 8.898, 23.715], [8.973, 3.649, 23.71], [0.22, 3.678, 21.753], [2.141, 6.834, 17.799], [4.443, 6.133, 15.089], [0.55, 9.128, 19.76], [3.86, 7.943, 18.128], [7.223, 3.681, 21.759], [7.225, 1.158, 21.96], [8.976, 8.899, 23.723], [7.019, 7.526, 18.489], [8.335, 10.251, 19.635], [7.223, 4.938, 23.343], [7.172, 3.586, 19.664], [3.812, 9.336, 19.59], [9.19, 0.837, 16.387], [8.979, 0.841, 23.771], [6.992, 7.924, 16.302], [1.968, 3.071, 19.923], [4.359, 2.772, 17.794], [2.758, 6.085, 16.053], [1.942, 8.789, 16.429], [3.733, 8.931, 21.764], [8.686, 5.466, 13.685], [8.976, 7.526, 22.251], [6.229, 9.888, 16.026], [5.821, 1.991, 15.405], [10.112, 9.03, 14.67], [6.9, 6.767, 12.148], [10.326, 2.275, 15.974], [5.114, 8.017, 14.899], [7.073, 8.993, 19.77], [7.968, 4.823, 15.22], [5.592, 6.391, 16.827], [7.668, 7.658, 14.484], [2.748, 8.475, 11.743], [5.129, 6.682, 11.788], [10.385, 8.99, 12.996], [3.768, 0.148, 17.587], [5.764, 4.975, 19.417], [6.213, 10.027, 13.256], [5.175, 6.582, 18.65], [3.448, 5.527, 18.766], [1.198, 0.809, 15.94], [7.174, 2.152, 18.143], [1.623, 9.2, 12.839], [9.103, 7.772, 20.106], [0.11, 10.498, 18.371], [2.745, 10.344, 16.119]]}, "structure_after_r2SCAN": {"cell_angstrom": [10.5, 10.5, 29.0], "elements": "O O O O O Si O Si O O O O Si O Si O Si O Si O O O O Si O Si Si Si O Si O O O Si O Si Si O Si Si O O Si O O Si O Si O O O O O O O Si Si O O O O Si O O O O O O Si O O Si O Hf O O O O Hf Hf O O Hf O O Hf O O Hf O Hf O O O O O Hf O Hf O O O O O O O Hf O O O Hf Hf Hf O O Hf O Hf Hf O O O Hf Hf Hf O O O O O O Hf Hf Hf O O Hf O O O O O O Hf O O O O Ti O Ti Ti O O Ge Ti Ge O O O Ti O O O O O O Ti", "tags": "000101110101011001100000000101101110000000101101110011000101111110111101122221211211221121212222121122221221211221121212221111222112111211111212111111111111111111111111", "positions_angstrom": [[1.98, 3.914, 7.986], [7.871, 2.614, 8.104], [5.545, 5.747, 6.608], [4.865, 7.33, 10.011], [4.013, 0.08, 6.028], [10.371, 1.091, 11.235], [3.527, 5.159, 10.441], [1.23, 3.082, 12.914], [9.98, 6.447, 5.226], [7.232, 3.165, 13.042], [4.756, 4.007, 8.375], [4.398, 0.48, 11.89], [0.583, 4.335, 8.715], [6.279, 9.484, 10.471], [5.64, 9.688, 14.518], [0.914, 9.46, 8.965], [7.845, 2.907, 6.489], [10.488, 2.508, 12.037], [2.084, 10.414, 9.521], [8.814, 4.104, 5.968], [8.344, 1.584, 5.653], [6.611, 7.559, 8.285], [1.002, 4.284, 5.572], [5.262, 9.753, 6.644], [1.362, 9.98, 6.452], [8.335, 0.04, 6.176], [10.143, 5.045, 6.066], [6.98, 3.063, 11.44], [5.351, 8.254, 6.02], [8.391, 6.926, 12.986], [9.89, 10.456, 12.258], [2.798, 0.661, 8.279], [2.023, 6.99, 11.448], [5.959, 0.067, 11.644], [2.384, 1.949, 12.804], [9.176, 7.733, 5.864], [5.084, 4.227, 6.806], [10.095, 8.07, 7.161], [2.203, 3.553, 6.398], [0.196, 9.522, 7.517], [6.27, 3.27, 6.238], [4.989, 9.603, 8.231], [3.834, 1.971, 12.137], [9.394, 0.018, 7.431], [9.182, 1.092, 10.116], [4.48, 3.936, 9.972], [2.123, 1.965, 6.093], [2.064, 5.436, 11.106], [6.605, 1.501, 11.171], [5.856, 4.121, 10.849], [6.756, 10.362, 6.515], [8.835, 9.25, 5.247], [4.232, 10.469, 14.641], [4.559, 5.747, 13.07], [10.26, 2.956, 8.888], [2.582, 0.539, 6.68], [6.294, 7.138, 6.738], [3.108, 9.407, 10.231], [7.734, 7.048, 6.057], [4.453, 8.255, 12.379], [8.26, 3.458, 10.555], [6.021, 3.084, 14.149], [6.212, 4.574, 14.882], [1.804, 4.495, 12.386], [1.33, 0.897, 10.544], [10.331, 5.324, 7.669], [3.804, 2.613, 10.622], [0.874, 5.101, 10.074], [8.827, 2.49, 9.39], [4.726, 2.826, 13.208], [3.7, 4.014, 5.99], [5.672, 8.523, 9.268], [6.117, 10.242, 18.989], [2.36, 7.677, 22.089], [5.858, 0.994, 23.617], [0.61, 1.308, 21.791], [5.856, 3.802, 23.555], [9.079, 5.046, 19.196], [9.361, 2.427, 22.084], [10.73, 9.615, 16.373], [10.72, 2.854, 17.658], [2.358, 0.995, 23.612], [4.25, 3.791, 19.335], [0.924, 5.638, 18.332], [5.861, 9.055, 23.563], [5.861, 7.678, 22.094], [0.682, 8.041, 17.858], [8.629, 6.092, 16.456], [4.111, 10.343, 23.188], [2.405, 7.869, 19.858], [0.611, 10.345, 23.187], [9.004, 8.712, 16.987], [4.109, 1.309, 21.797], [9.36, 6.242, 23.614], [5.855, 6.241, 23.617], [7.614, 9.086, 21.612], [9.334, 1.291, 18.307], [0.609, 6.561, 21.795], [5.839, 1.354, 17.203], [5.707, 7.922, 20.04], [2.358, 6.241, 23.61], [4.109, 6.562, 21.794], [2.356, 3.802, 23.55], [7.609, 6.562, 21.802], [8.991, 3.42, 15.57], [4.103, 3.831, 21.6], [0.607, 5.091, 23.179], [2.502, 10.413, 19.802], [0.609, 9.082, 21.609], [9.621, 7.683, 12.237], [0.522, 3.976, 19.341], [4.106, 5.091, 23.181], [5.858, 2.427, 22.088], [9.422, 2.6, 19.932], [0.871, 3.249, 14.468], [7.611, 10.344, 23.193], [5.839, 2.641, 20.054], [2.358, 2.426, 22.081], [9.514, 6.816, 18.218], [2.363, 9.053, 23.558], [9.358, 3.803, 23.553], [0.604, 3.832, 21.596], [2.491, 6.949, 17.67], [4.744, 6.201, 14.995], [0.901, 9.245, 19.601], [4.227, 8.056, 17.968], [7.608, 3.836, 21.602], [7.61, 1.312, 21.803], [9.361, 9.054, 23.566], [7.374, 7.595, 18.356], [8.704, 10.356, 19.508], [7.608, 5.092, 23.186], [7.541, 3.711, 19.514], [4.158, 9.456, 19.421], [9.474, 0.912, 16.271], [9.364, 0.996, 23.614], [7.334, 8.007, 16.175], [2.34, 3.192, 19.783], [4.685, 2.868, 17.668], [3.062, 6.168, 15.94], [2.276, 8.927, 16.304], [4.118, 9.085, 21.607], [8.86, 5.452, 13.517], [9.361, 7.681, 22.094], [6.538, 9.946, 15.906], [6.094, 2.027, 15.342], [10.359, 8.952, 14.602], [7.081, 6.813, 12.015], [10.582, 2.367, 15.85], [5.393, 8.081, 14.79], [7.447, 9.094, 19.607], [8.216, 4.9, 15.128], [5.947, 6.465, 16.694], [7.916, 7.66, 14.344], [2.887, 8.488, 11.686], [5.292, 6.719, 11.731], [10.553, 9.002, 12.917], [4.092, 0.244, 17.498], [6.127, 5.083, 19.27], [6.438, 10.083, 13.141], [5.526, 6.691, 18.511], [3.814, 5.652, 18.63], [1.461, 0.911, 15.782], [7.523, 2.255, 18.023], [1.776, 9.266, 12.755], [9.471, 7.89, 19.954], [0.451, 10.613, 18.232], [3.041, 10.498, 16.02]]}, "run_times": ["melt and quench of 2 cells with the learned potential PET-MAD, 64 runs (168 atoms): 2,078 to 5,121 s each on 4 vCPUs (AMD EPYC, Intel Xeon).", "r²SCAN relaxation, 128 runs (168 atoms): 101 to 669 s each on 16 vCPUs (AMD EPYC, Intel Xeon).", "HSE06 single point, 4 runs (168 atoms): 376 to 597 s each on 16 vCPUs (AMD EPYC)."]}